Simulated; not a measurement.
{"formula": "Cs3Bi3PaSe8", "space_group": "R-3m", "property": "Bader charges", "method": {"name": "r²SCAN+rVV10, with Bader's analysis of the density", "program": "our DFT code", "known_error": "In our tests on over 100 crystals, our DFT code's and VASP's mean charges of an element differed by 0.01 e in the median, and by about 0.3 e at most, in perchlorates, where our DFT code's match a calculation with all the electrons."}, "notes": ["A Bader charge is not an oxidation state: in a salt it's usually smaller, and in an alloy it also counts how the atoms share the space.", "Our own script averages the atoms' charges, and gives any maximum of the density on a bond between two like atoms of a non-metal or metalloid to those atoms.", "The values leave out spin–orbit coupling.", "The remaining notes are on the crystal's structure and ground state.", "Few compounds of Pa have been made, so a missing competing phase is likelier than usual.", "A partly filled 5f shell has several states in r²SCAN, and a calculation can end in one that is up to 0.1 eV per atom above the lowest, with another gap and another ranking of the magnetic orders.", "r²SCAN puts the filled 5f levels of protactinium too high and the empty ones too low, so the real gap may be much wider than r²SCAN's.", "With spin–orbit coupling a gap in r²SCAN+rVV10 is usually too narrow, so it needn't be nearer the real one than the gap without.", "r²SCAN+rVV10 can choose the wrong magnetic order, or give one to a crystal that really has none."], "caution": "The crystal's structure or ground state is in some doubt; see the notes after the results.", "structure": {"cell": {"a": 8.496, "c": 25.472}, "sites": [["Cs", "9d", 0.5, 0, 0.5], ["Bi", "9e", 0.5, 0, 0], ["Pa", "3a", 0, 0, 0], ["Se", "6c", 0, 0, 0.2689], ["Se", "18h", 0.163, 0.837, 0.0629]], "relaxed_in": "r²SCAN+rVV10", "starting_structure": "a calculated one from the Alexandria database"}, "values": {"mean_charges_e": {"Cs": 0.79, "Bi": 1.2, "Pa": 2.09, "Se": -1.01}, "mean_basin_volumes_Å3": {"Cs": 38.3, "Bi": 23.9, "Pa": 21.7, "Se": 37.3}}, "ground_state": {"method": "r²SCAN+rVV10", "program": "our DFT code", "energy_above_hull_meV_per_atom": 21, "magnetic_order": "antiferromagnetic", "kind_of_order_is_decided_in_this_method": false}, "notes_on_the_results": {"notes": ["The basins leave out 4% of the cell, where the density is under 0.001 electrons per bohr³.", "The remaining notes are on the crystal's structure and ground state.", "The ground state's moments on protactinium are the spins alone, without the orbital moments that spin–orbit coupling brings. The real moments on protactinium, and their order, may be quite different, or they may vanish.", "The magnetic order is undecided, since the lowest states are too close to rank with confidence. The spins lie 8.5 Å or more apart and hardly couple, so they would be paramagnetic at all but the lowest temperatures."]}, "run_times": {"this_property": ["Our DFT code, r²SCAN+rVV10 single point with Bader charges (30 atoms, 54 k-points, spin-polarised): 2.4 min on 16 vCPUs (Intel Xeon)."]}}